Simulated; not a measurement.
{"formula": "Pd2Sc2O7", "space_group": "Fd-3m", "property": "band gap", "method": {"name": "HSE06, without phonons or spin–orbit coupling, but for the values that name the coupling", "program": "dft", "known_error": "We have no test on such crystals, and in our tests on nine compounds of Pd, Pt or Ir without moments, none an oxide, fluoride or chloride, HSE06 missed the measured gap by 0.3 eV on average, either way."}, "notes": ["If this gap lies between the filled and the empty d levels of Pd, excitations within that shell can absorb light far below it."], "values": {"band_gap_eV": 3.07, "gap_type": "direct", "valence_top_at": "Γ", "conduction_bottom_at": "Γ", "least_direct_gap_eV": 3.07, "band_gap_with_spin_orbit_eV": 3.06}, "structure": {"origin_choice": 2, "cell": {"a": 9.809}, "sites": [["Pd", "16c", 0, 0, 0], ["Sc", "16d", 0.5, 0.5, 0.5], ["O", "8b", 0.375, 0.375, 0.375], ["O", "48f", 0.3468, 0.125, 0.125]], "relaxed_in": "r²SCAN", "starting_structure": "a calculated one from the Alexandria database"}, "ground_state": {"method": "r²SCAN", "program": "dft", "energy_above_hull_meV_per_atom": 0, "band_gap_eV": 1.73, "magnetic_order": "none"}, "notes_on_the_results": {"notes": ["The gap with spin–orbit coupling is HSE06's, less the 0.01 eV that the coupling takes from the gap in r²SCAN on this structure."]}, "run_times": {"this_property": ["HSE06 single point with band energies (22 atoms, 4×4×4 k-mesh, bands at 1 k-point): 38 s on 16 vCPUs (AMD EPYC).", "r²SCAN+SOC single point with band energies (22 atoms, 4×4×4 k-mesh, with a search for the band edges over many further k-points): 13 s on 16 vCPUs (AMD EPYC).", "Together these used 14 vCPU-minutes.", "Of these, the runs added for a study of the band edges with spin–orbit coupling (methods run: r²SCAN+SOC) used 3.5 vCPU-minutes.", "A calculation may also rest on runs that weren't added for it."]}}